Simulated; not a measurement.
{"formula": "RbAg3S2", "space_group": "C2/m", "property": "band gap", "method": {"name": "HSE06, without phonons or spin–orbit coupling, but for the values that name the coupling", "program": "dft", "known_error": "In our tests on 80 compounds of Cu or Ag, HSE06 missed the measured gap by 0.35 eV on average, and was usually too narrow."}, "notes": ["Coordinates of k are in the reciprocal axes of the conventional cell."], "caution": "The crystal's structure or ground state is in some doubt; see the notes after the results.", "structure": {"cell": {"a": 16.073, "b": 4.298, "c": 8.858, "beta": 114.34}, "sites": [["Rb", "4i", 0.1329, 0, 0.0414], ["Ag", "4i", 0.0604, 0, 0.4054], ["Ag", "4i", 0.3111, 0, 0.5865], ["Ag", "4i", 0.4025, 0, 0.3493], ["S", "4i", 0.1967, 0, 0.704], ["S", "4i", 0.4805, 0, 0.773]], "relaxed_in": "r²SCAN", "starting_structure": "a calculated one from the Materials Project"}, "values": {"band_gap_eV": 1.15, "gap_type": "indirect", "valence_top_at": "zone-boundary point k = (1, 0, −0.5)", "conduction_bottom_at": "Γ", "least_direct_gap_eV": 1.23, "least_direct_gap_at": "Γ", "band_gap_with_spin_orbit_eV": 1.15}, "ground_state": {"method": "r²SCAN", "program": "dft", "energy_above_hull_meV_per_atom": 9, "band_gap_eV": 0.58, "magnetic_order": "none"}, "notes_on_the_results": {"notes": ["Spin–orbit coupling doesn't change the gap in r²SCAN on this structure, and so is taken not to change HSE06's.", "The remaining notes are on the crystal's structure and ground state.", "Another structure of this formula, one from OQMD in space group P-3m1, lies 6 meV per atom below the crystal."]}, "run_times": {"this_property": ["HSE06 single point with band energies (12 atoms, 60 k-points, bands at 3 k-points): 42 s on 16 vCPUs (AMD EPYC).", "r²SCAN+SOC single point with band energies (12 atoms, 60 k-points, with a search for the band edges over many further k-points): 17 s on 16 vCPUs (AMD EPYC).", "Together these used 16 vCPU-minutes.", "Of these, the runs added for a study of the band edges with spin–orbit coupling (methods run: r²SCAN+SOC) used 4.5 vCPU-minutes.", "A calculation may also rest on runs that weren't added for it."]}}